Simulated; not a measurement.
{"formula": "Pd4AuSe8", "space_group": "F-43m", "property": "Mössbauer parameters", "of": {"nucleus": "197Au"}, "method": {"name": "r²SCAN", "program": "dft", "known_error": "In our tests on ten salts, and no alloy, its splittings missed the measured ones by 0.4 mm/s on average, and by as much where they were small."}, "notes": ["The parameters are for atoms at rest. They are calculated with harder PAW data than usual. Velocities are for the γ ray of 77.3 keV.", "The values leave out spin–orbit coupling."], "structure": {"cell": {"a": 10.588}, "sites": [["Au", "4a", 0, 0, 0], ["Pd", "16e", 0.3779, 0.3779, 0.3779], ["Se", "16e", 0.1387, 0.1387, 0.1387], ["Se", "16e", 0.6145, 0.6145, 0.6145]], "relaxed_in": "r²SCAN", "starting_structure": "a guess, made by putting other elements into a known structure and scaling its cell"}, "values": {"sites": {"Au": {"isomer_shift_mm_per_s": null, "quadrupole_splitting_mm_per_s": 0}}}, "ground_state": {"method": "r²SCAN", "program": "dft", "energy_above_hull_meV_per_atom": 49, "magnetic_order": "none"}, "notes_on_the_results": {"notes": ["At Au the isomer shift comes out as −0.22 mm/s.", "By Löwdin's projections, Au's d orbitals hold 9.66 electrons. These counts move charge from anions to cations, so they compare only between sites with like neighbours, and to about 0.03 electron.", "The isomer shift is against a source in Pt, from the density at the nucleus by a straight line that is fitted to the measured shifts of 12 sites. It misses those by nearly a fifth of their range, so the shift isn't given as a value."]}, "run_times": {"this_property": ["r²SCAN single point with electric field gradients, 2 runs (13 atoms, 800 eV cutoff): 41 s (7×7×7 k-mesh) and 59 s (9×9×9 k-mesh) on 4 vCPUs (AMD EPYC).", "r²SCAN single point (13 atoms, 7×7×7 k-mesh): 30 s on 4 vCPUs (Intel Xeon).", "Together these used 8.7 vCPU-minutes."]}}